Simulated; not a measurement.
{"guest": "As", "face": "Pt(111)", "about": "As in place of Pt, from the face inwards. That bears on whether it gathers at the face of a growing film of Pt, or is buried in it.", "method": "Plane-wave PAW DFT in VASP 6.6.1, with its usual datasets at 450 eV. rev-vdW-DF2 made the structures, from the proposals of the learned potential PET-MAD. RPBE, BEEF-vdW and r²SCAN+rVV10 are single points on those, with all lengths scaled to each one's own lattice. The face is an ideal one, in a small cell with no other defect, and energies are electronic unless they say otherwise. The slab is Pt42, 11.4 Å thick with its lowest 14 atoms held, in a cell of 0.47 nm² by 24.9 Å. Its k-mesh is 3×3 for structures and 5×5 for energies, which are extrapolated from a Gaussian smearing of 0.2 eV, and have a dipole correction. The slab's runs have no spin, and each state was tested for a magnet from one start in rev-vdW-DF2. Against rev-vdW-DF2's, lengths are +1.0% in RPBE, +1.1% in BEEF-vdW, -0.4% in r²SCAN+rVV10. The guest is counted from AsH3 less 3/2 H2, in the gas, and the atom that it replaces from solid Pt.", "search": "One Pt atom was replaced in each of 3 of its planes. At each site, PET-MAD relaxed 32 starts up to 1.5 Å off the site, and DFT the lowest one or two that stayed within 2.4 Å of it and left the other atoms on theirs. Any structure in which whole planes of the film had slid was set aside, even if lower, since these values are for the unfaulted film. The guest may be lower between the atoms, on top of the face, or where a neighbour has filled the site, none of which is sought here, and nor is any barrier.", "known_errors": ["Our check against measurements, mostly quoted ones, had only lone atoms in pure metals, with no halogen and only two on a lattice site. It added the interstitials' zero-point energies. For the deepest H's energy against the enthalpy of solution in the bulk, in 14 cases (H), rev-vdW-DF2 was off by a mean 0.11 eV (24% of their mean size), and by 21% in the changes between them, which met our mark. The first figure is 42% in RPBE, 52% in BEEF-vdW and 23% in r²SCAN+rVV10. For the face's state against the deepest, beside the enthalpy of segregation, in 15 cases (C, S, Si and H), rev-vdW-DF2 was off by a mean 0.29 eV (23% of their mean size), and by 56% in the changes between them, which missed our mark. The first figure is 25% in RPBE, 25% in BEEF-vdW and 30% in r²SCAN+rVV10. Those on a lattice site were off by 0.70 eV (50%) and 0.75 eV (79%), against measurements that we had marked beforehand as weak.", "In random samples, the differences between a case's states and tops moved by a mean 0.01 eV (1% of their mean size) and at most 0.10 eV, in 174 cases, with two more k-points each way in rev-vdW-DF2. Lone atoms' formation energies then moved by a mean 0.01 eV (1% of their mean size) and at most 0.14 eV, in 171 cases. The Bader charges' grid wasn't tested.", "Our DFT code, a second code with its own datasets, differed on the energies between states and tops by a mean 0.02 eV (1% of their mean size) and at most 0.14 eV, in 122 cases, and in r²SCAN+rVV10 by a mean 0.02 eV (1% of their mean size) and at most 0.15 eV, in 122 cases. It didn't repeat the formation energies.", "On lattice sites, a larger slab moved those differences in rev-vdW-DF2 by a mean 0.11 eV (13% of their mean size) and at most 0.53 eV, in 18 cases, and the formation energies by a mean 0.09 eV (5% of their mean size) and at most 0.59 eV, in 20 cases.", "Between the atoms, a larger slab moved those differences in rev-vdW-DF2 by a mean 0.08 eV (4% of their mean size) and at most 0.37 eV, in 9 cases, and the formation energies by a mean 0.05 eV (4% of their mean size) and at most 0.20 eV, in 9 cases.", "With three times the starts, on the same potential, 1 of 119 states and 1 of 15 tops were new or over 0.05 eV lower."], "sites": [{"site_under_the_outermost_atoms_Å": 0.0, "the_guest_lies": "in the site", "formation_energy_eV": {"rev-vdW-DF2": -1.72, "RPBE": -1.14, "BEEF-vdW": -1.55, "r²SCAN+rVV10": -1.52, "range": "0.58 eV, 39% of their mean size", "signs": "agree"}, "energy_over_that_at_4.6_Å_eV": {"rev-vdW-DF2": -0.81, "RPBE": -0.69, "BEEF-vdW": -0.69, "r²SCAN+rVV10": -0.89, "range": "0.20 eV, 26% of their mean size", "signs": "agree"}, "in_rev-vdW-DF2": {"move_off_the_site_Å": 0.15, "height_over_the_clean_face's_outermost_atoms_Å": -0.08, "nearest_neighbours_Å": {"Pt": [2.66, 2.68, 2.69, 2.71, 2.79, 2.8, 2.85, 2.93, 2.94]}, "bader_charge_e": 0.43, "largest_move_of_a_film_atom_Å": 0.07, "it_and_its_neighbours_Å": "As 0.00 0.00 -0.08; Pt 0.91 1.23 -2.26; Pt 0.38 -1.51 -2.26; Pt 1.97 -1.84 0.02; Pt 2.55 0.90 0.01; Pt 0.40 2.76 0.01; Pt -1.72 0.32 -2.26; Pt -0.71 -2.76 0.00; Pt -2.79 -0.90 0.00; Pt -2.26 1.89 0.00"}}, {"site_under_the_outermost_atoms_Å": 2.3, "the_guest_lies": "in the site", "formation_energy_eV": {"rev-vdW-DF2": -1.29, "RPBE": -0.84, "BEEF-vdW": -1.21, "r²SCAN+rVV10": -1.07, "range": "0.45 eV, 41% of their mean size", "signs": "agree"}, "energy_over_that_at_4.6_Å_eV": {"rev-vdW-DF2": -0.39, "RPBE": -0.39, "BEEF-vdW": -0.35, "r²SCAN+rVV10": -0.44, "range": "0.09 eV, 23% of their mean size", "signs": "agree"}, "in_rev-vdW-DF2": {"move_off_the_site_Å": 0.47, "height_over_the_clean_face's_outermost_atoms_Å": -1.83, "nearest_neighbours_Å": {"Pt": [2.54, 2.54, 2.54, 2.8, 2.8, 2.82, 2.82, 2.83, 2.84]}, "bader_charge_e": 0.64, "largest_move_of_a_film_atom_Å": 0.12, "it_and_its_neighbours_Å": "As 0.00 0.00 -1.83; Pt -0.54 1.55 0.11; Pt 1.62 -0.31 0.10; Pt -1.07 -1.25 0.11; Pt -2.61 -0.88 -2.31; Pt 0.57 2.70 -2.32; Pt 2.08 -1.84 -2.31; Pt -2.07 1.85 -2.31; Pt -0.56 -2.74 -2.31; Pt 2.66 0.87 -2.31"}}, {"site_under_the_outermost_atoms_Å": 4.6, "the_guest_lies": "in the site", "formation_energy_eV": {"rev-vdW-DF2": -0.9, "RPBE": -0.45, "BEEF-vdW": -0.86, "r²SCAN+rVV10": -0.63, "range": "0.45 eV, 63% of their mean size", "signs": "agree"}, "in_rev-vdW-DF2": {"move_off_the_site_Å": 0.22, "height_over_the_clean_face's_outermost_atoms_Å": -4.36, "nearest_neighbours_Å": {"Pt": [2.63, 2.63, 2.63, 2.79, 2.79, 2.79, 2.8, 2.8, 2.8, 2.95, 2.95, 2.96]}, "bader_charge_e": 0.57, "largest_move_of_a_film_atom_Å": 0.04, "it_and_its_neighbours_Å": "As 0.00 0.00 -4.36; Pt 1.60 -0.31 -2.29; Pt -1.08 -1.23 -2.29; Pt -0.54 1.55 -2.29; Pt 2.63 0.89 -4.58; Pt -0.55 -2.73 -4.58; Pt 2.08 -1.85 -4.58; Pt -2.09 1.84 -4.58; Pt 0.55 2.74 -4.58; Pt -2.65 -0.88 -4.58; Pt 0.51 -1.51 -6.84; Pt 1.04 1.21 -6.84; Pt -1.58 0.31 -6.84"}}], "run_times": ["rev-vdW-DF2 single points on a crystal at several volumes in VASP (1 atoms): 353 s on 16 vCPUs (Intel Xeon).", "RPBE single points on a crystal at several volumes in VASP (1 atoms): 21 s on 16 vCPUs (AMD EPYC).", "BEEF-vdW single points on a crystal at several volumes in VASP (1 atoms): 467 s on 16 vCPUs (AMD EPYC).", "r²SCAN+rVV10 single points on a crystal at several volumes in VASP (1 atoms): 132 s on 16 vCPUs (AMD EPYC).", "a search with the learned potential PET-MAD, 4 runs (42 atoms): 36 to 74 s each on 16 vCPUs (AMD EPYC).", "rev-vdW-DF2 relaxation of a slab in VASP, with the learned potential PET-MAD choosing the steps, 7 runs (42 atoms): 363 to 663 s each on 16 vCPUs (AMD EPYC, Intel Xeon).", "rev-vdW-DF2 single point on a slab in VASP, with Bader's charges by critic2, 4 runs (42 atoms): 340 to 413 s each on 16 vCPUs (AMD EPYC, Intel Xeon).", "RPBE, BEEF-vdW and r²SCAN+rVV10 single points on a slab in VASP, 4 runs (42 atoms): 1,314 to 2,593 s each on 16 vCPUs (AMD EPYC).", "rev-vdW-DF2 test for spin in VASP, 4 runs (42 atoms): 726 to 1,500 s each on 16 vCPUs (AMD EPYC, Intel Xeon).", "rev-vdW-DF2 relaxation of a molecule, and its single points in four functionals, in VASP, 2 runs (2 to 4 atoms): 132 to 254 s each on 16 vCPUs (AMD EPYC)."]}